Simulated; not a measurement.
{"formula": "Mg16Al12P", "space_group": "R3m", "property": "relaxed structure and formation energy", "method": {"name": "r²SCAN", "program": "dft", "known_error": "On alloys and other crystals with few anions or none in our tests, it missed measured formation enthalpies by 0.05 eV per atom and volumes by 1.5% on average. Its competing phases and elements may have used any of our builds. Put on one zero, their energies agreed within 0.13 meV per atom in nine of ten, but about one magnetic run in fifty ended in another state."}, "notes": ["A learned potential took the relaxation's first steps, and DFT finished it. No distortion of lower symmetry was looked for, except any that an order of spins or orbitals brings, so the crystal may be unstable against one.", "The hull is built from a list of measured and predicted phases of these elements, in the same method. Most of those were relaxed by a learned potential and then loosely by DFT, which in a few left the potential's cell as it was.", "The states at the Fermi level are averaged over about 0.1 eV.", "A label such as Mg1 counts that element's sites, in the structure's order.", "The formation energy is relative to hcp Mg, fcc Al and black P (measured enthalpies usually start from red P or else from white P, which lies higher).", "Our list of phases has no other structure of this formula, so none was compared.", "The relaxed crystal is itself among the listed phases, one from the Materials Project."], "values": {"formation_energy_eV_per_atom": -0.003, "energy_above_hull_meV_per_atom": 83, "cohesive_energy_eV_per_atom": 2.55, "band_gap_eV": 0.0, "states_at_fermi_level_per_eV_per_atom": 0.36, "unenhanced_sommerfeld_coefficient_mJ_per_K2_per_mol_of_atoms": 0.85, "density_g_per_cm3": 2.18, "volume_Å3_per_atom": 19.5, "magnetic_order": "none", "dimensions_of_bonding": 3, "is_polar": true, "nearest_neighbours_Å": {"Mg–P": 2.6, "Al–Al": 2.67, "Mg–Al": 2.85, "Mg–Mg": 2.97}, "neighbours": {"Mg1": "1 P at 2.60 Å, 12 Al (3 at 3.10, 6 at 3.19 and 3 at 3.24 Å) and 3 Mg at 3.13 Å", "Mg2": "5 Al (2 at 2.93, 1 at 3.06 and 2 at 3.07 Å), 1 P at 3.04 Å and 6 Mg (2 at 3.07, 2 at 3.17 and 2 at 3.30 Å)", "Mg3": "6 Mg (4 at 2.97 to 3.13 and 2 at 3.54 Å) and 9 Al at 3.04 to 3.45 Å", "Mg4": "5 Al (1 at 2.96, 2 at 2.99 and 2 at 3.07 Å) and 7 Mg at 2.97 to 3.11 Å", "Mg5": "5 Al at 2.85 to 3.09 Å and 8 Mg at 3.01 to 3.54 Å", "Al1": "3 Al (1 at 2.67 and 2 at 2.73 Å) and 9 Mg at 2.94 to 3.42 Å [distorted icosahedron]", "Al2": "3 Al (1 at 2.67 and 2 at 2.77 Å) and 8 Mg at 2.93 to 3.10 Å", "Al3": "3 Al (1 at 2.70, 1 at 2.71 and 1 at 2.73 Å), 8 Mg at 2.85 to 3.45 Å and 1 P at 2.85 Å", "P": "4 Mg (1 at 2.60 and 3 at 3.04 Å) and 6 Al at 2.85 Å"}, "lowest_mixture_of_other_formulas": [{"formula": "Mg3Al2", "space_group": "P4_132", "share_of_atoms": 0.733, "formation_energy_eV_per_atom": -0.018, "structure_is_from": "OQMD"}, {"formula": "MgAl2", "space_group": "P6_3/mmc", "share_of_atoms": 0.181, "formation_energy_eV_per_atom": -0.012, "structure_is_from": "the Materials Project"}, {"formula": "Mg3P2", "space_group": "Ia-3", "share_of_atoms": 0.086, "formation_energy_eV_per_atom": -0.824, "structure_is_from": "the Materials Project"}], "energy_above_that_mixture_meV_per_atom": 83}, "structure": {"cell": {"a": 14.654, "c": 9.124}, "sites": [["Mg", "3a", 0, 0, 0], ["Mg", "9b", 0.0951, 0.9049, 0.4885], ["Mg", "9b", 0.1165, 0.8835, 0.8878], ["Mg", "9b", 0.1982, 0.8018, 0.1203], ["Mg", "18c", 0.0417, 0.3601, 0.3657], ["Al", "9b", 0.2073, 0.7927, 0.6103], ["Al", "9b", 0.2703, 0.7297, 0.3756], ["Al", "18c", 0.1489, 0.4821, 0.8529], ["P", "3a", 0, 0, 0.2854]], "relaxed_in": "r²SCAN", "before_relaxation": {"source": "a calculated one from the Materials Project", "space_group": "R3m", "cell": {"a": 14.743, "c": 9.236}, "sites": [["Mg", "3a", 0, 0, 0], ["Mg", "9b", 0.0947, 0.9053, 0.4872], ["Mg", "9b", 0.1159, 0.8841, 0.8863], ["Mg", "9b", 0.1985, 0.8015, 0.1194], ["Mg", "18c", 0.042, 0.361, 0.365], ["Al", "9b", 0.2071, 0.7929, 0.6089], ["Al", "9b", 0.2704, 0.7296, 0.3745], ["Al", "18c", 0.148, 0.4807, 0.8508], ["P", "3a", 0, 0, 0.2927]]}}, "notes_on_the_results": {"notes": ["No moments survive from a start with parallel spins."]}, "run_times": {"relaxation_and_ground_state": ["The learned potential PET-MAD, first guess at the structure, which DFT may not use (29 atoms): 20 s on 4 vCPUs (AMD EPYC).", "r²SCAN single point, 2 runs (29 atoms): 28 s (4×4×4 k-mesh, light settings) and 89 s (3×3×3 k-mesh, spin-polarised) on 4 vCPUs (Intel Xeon).", "r²SCAN single point, 2 runs (29 atoms): 11 s (6×6×6 k-mesh) and 15 s (4×4×4 k-mesh, spin-polarised, light settings) on 16 vCPUs.", "r²SCAN relaxation (29 atoms, 80 k-points, 4 steps): 18 s on 16 vCPUs (Intel Xeon).", "r²SCAN single point with band energies (29 atoms, 5×5×5 k-mesh, bands at 71 k-points): 29 s on 16 vCPUs (Intel Xeon).", "Together these used 29 vCPU-minutes."]}}